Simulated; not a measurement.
{"formula": "Rb2Ag4S3", "space_group": "C2/m", "property": "point defect", "of": {"defect": "Ag vacancy", "site": ["Ag", "4i", 0.4882, 0, 0.6258]}, "method": {"name": "r²SCAN supercell at one k-point, searched from several starting structures in PBEsol, corrected for its size, and set against HSE06's band edges", "program": "VASP 6.6.1, with our DFT code for the band edges and the permittivity, and pydefect 0.10.1 for the correction"}, "notes": ["Only the nearest neighbours are listed, so longer bonds may be left out.", "The remaining notes are on the crystal's structure and ground state.", "r²SCAN puts Cu's and Ag's filled d levels too high, so such a compound's gap is typically 0.6 to 1.1 eV too narrow, and can close."], "values": {"host_band_gap_eV": 0.94, "stable_charges": [0, -1], "transition_levels": [{"charges": "0/-1", "above_valence_band_eV": 0.03, "below_conduction_band_eV": 0.91, "kind": "shallow acceptor"}], "formation_energy_with_fermi_level_at_valence_band_top_eV": {"0": 0.46, "-1": 0.49}, "formation_energy_with_fermi_level_in_mid_gap_eV": 0.02, "growth_for_these_energies": {"favours_the_defect": "most", "chemical_potentials_from_elements_at_0_K_eV": {"Ag": -0.17}, "in_equilibrium_with": ["solid RbAgS from Alexandria", "solid RbAg₅S₃ from the Materials Project", "solid Rb₂S₃ from the Materials Project"]}, "opposite_growth": {"chemical_potentials_from_elements_at_0_K_eV": {"Ag": 0.0}, "in_equilibrium_with": ["elemental Ag"], "adds_to_formation_energy_eV": 0.16}}, "structure": {"cell": {"a": 18.093, "b": 4.3, "c": 11.851, "beta": 108.39}, "sites": [["Rb", "4i", 0.1688, 0, 0.3407], ["Rb", "4i", 0.3113, 0, 0.1581], ["Ag", "4i", 0.0841, 0, 0.5833], ["Ag", "4i", 0.0873, 0, 0.0079], ["Ag", "4i", 0.4813, 0, 0.8688], ["Ag", "4i", 0.4882, 0, 0.6258], ["S", "4i", 0.0324, 0, 0.7742], ["S", "4i", 0.347, 0, 0.8929], ["S", "4i", 0.3614, 0, 0.4596]], "relaxed_in": "r²SCAN", "starting_structure": "a calculated one from the Materials Project"}, "ground_state": {"method": "r²SCAN", "program": "our DFT code", "energy_above_hull_meV_per_atom": 1, "magnetic_order": "none"}, "notes_on_the_results": {"notes": ["Charges from +1 to −1 were calculated, in a supercell of 54 atoms whose images lie 11.1 Å apart. There, at one mean-value k-point, away from Γ, VASP relaxed 14 defect structures with PBEsol, and then, with r²SCAN, the best at each charge that the defect held. A relaxation stops, often at its first step in the second functional, once it is predicted to gain under 4 meV more in the first or 8 meV in the second, and that gain is counted. One that runs out of steps may have up to 50 meV left. The size correction (after Kumagai and Oba) uses a static permittivity of 8 to 22 by axis, from our DFT code's perturbation theory with r²SCAN. That functional gives this crystal a direct gap of only 0.44 eV, so the permittivity is a rough one, from a coarse k-mesh that avoids the points of high symmetry. Of three sites it is on the one that is lowest at a charge of −1, by 0.15 and 0.44 eV in PBEsol. Its other charges were started only there, and on another site its levels may differ. Of the four sites that Ag has, only three were calculated.", "Aligned by the mean electrostatic potential, HSE06's valence-band top lies 0.42 eV below r²SCAN's, and its conduction-band bottom 0.10 eV above r²SCAN's, whose gap is 0.42 eV with the supercell's settings. Unless it is said below, a deep level stays put while those edges move, so its depth changes by that edge's shift.", "The level (0/−1) is shallow: no deeper state of its hole was found by a search that began in PBEsol, and a hydrogen-like model with a calculated band mass of 0.38 free-electron masses binds it by roughly 0.027 eV.", "At a charge of −1, one Ag atom nearby moves 1.6 Å, to lie between two empty sites, and then has 2 S at 2.36 Å and 4 Ag at 2.79 Å.", "These energies put the crystal 1 meV per atom above its competing phases of other formulas, which is within the functional's error, so it is taken as level with them, which narrows the chemical potentials' range or fixes them.", "With the Fermi level less than 0.45 eV below the conduction-band bottom its energy is below zero, so it would form until it had pushed the Fermi level back."], "on_the_method": {"known_error": "This sort of defect wasn't checked systematically, but donors' levels deeper than 0.1 eV were 0.4 eV from measured ones on average, and anion vacancies' 0.6 eV; formation energies were 0.5 eV off for Schottky and Frenkel pairs, nearly all in halides, and a like calculation of neutral oxygen vacancies was 0.8 eV off."}}, "run_times": {"this_property": ["Our DFT code, r²SCAN single point (18 atoms, 24 k-points): 15 s on 4 vCPUs (AMD EPYC).", "Our DFT code, HSE06 single point, 2 runs (18 atoms, 60 k-points): 3.3 to 4.1 min each on 32 vCPUs (AMD EPYC).", "Our DFT code, r²SCAN single point with band energies (18 atoms, 60 k-points, bands at 4 k-points): 25 s on 4 vCPUs (AMD EPYC).", "Our DFT code, r²SCAN DFPT permittivity and Born charges with their ground state (18 atoms, 25 k-points): 4.7 min on 16 vCPUs (AMD EPYC).", "Our DFT code, r²SCAN DFPT Γ-point phonons with their ground state (18 atoms, 25 k-points): 23 min on 16 vCPUs (AMD EPYC).", "pydefect, finite-size charge corrections, 13 runs: 2 to 4 s each on 4 vCPUs (AMD EPYC), summing to 39 s.", "Its runs, timed or not, include those on the perfect crystal, and any on an element, but not those behind its hull of competing phases."]}}